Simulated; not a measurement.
{"formula": "Ca2MgAg3Zn4", "space_group": "P-4m2", "property": "optical response and colour of a metal", "method": {"name": "r²SCAN", "program": "dft", "known_error": "In our tests on 21 metals, its reflectance near 633 nm missed the measured one by 4 percentage points in the median, but by 19 to 28 in copper, TiN and AuAl₂, and in an earlier test by 38 in VN."}, "notes": ["The spectrum is that of independent particles, without local fields or spin–orbit coupling. The free electrons' damping isn't calculated, but taken as 0.1 eV. The transitions between bands are smeared by 0.1 eV, and their lifetimes, which would smooth peaks and dips, are left out.", "A reflectance is a flat surface's at normal incidence, and the colour is that of its mirror reflection in daylight. They and ε are means over polarisations. The film is free-standing and has that mean ε, and the sunlight is AM1.5G. The sphere is far smaller than the wavelength, and a value for a range is a mean over photon energy.", "r²SCAN puts the filled d bands of Ag too high, so any transitions from them begin too low, in a true metal by some tenths of an eV.", "The lowest plasmon is taken as the first energy at which ε₁ rises through zero with an ε₂ under 2, or under 5 if that zero is sharp. The strongest peak of energy loss can lie far higher. Over 8 eV ε₁ often grazes zero, so the plasmon can be many eV wide, and another zero could have counted. Its energy hasn't been tested against measurement."], "structure": {"cell": {"a": 4.132, "c": 11.965}, "sites": [["Ca", "2g", 0, 0.5, 0.2556], ["Mg", "1a", 0, 0, 0], ["Ag", "1b", 0.5, 0.5, 0], ["Ag", "2g", 0, 0.5, 0.6373], ["Zn", "1c", 0.5, 0.5, 0.5], ["Zn", "1d", 0, 0, 0.5], ["Zn", "2g", 0, 0.5, 0.8519]], "relaxed_in": "r²SCAN", "starting_structure": "a calculated one from the Alexandria database"}, "values": {"unscreened_plasma_energy_of_free_electrons_eV": 5.9, "least_unscreened_plasma_energy_over_polarisations_eV": 5.14, "polarisation_of_plasmon_and_onset": "across c", "lowest_plasmon_eV": 9.82, "interband_onset_eV": null, "reflectance_percent": {"450 nm": 72, "550 nm": 83, "633 nm": 84, "650 nm": 85}, "permittivity_at_633_nm": {"ε1": -18, "ε2": 7.7}, "interband_ε2": {"0.5 eV": 97, "0.75 eV": 41, "1 eV": 25, "1.25 eV": 26, "1.5 eV": 16, "2 eV": 6.8, "3 eV": 3.7, "5 eV": 3.4}, "plasmonic_quality_−ε1/ε2_at_633_nm": 2.4, "colour_CIELAB": {"L*": 93, "a*": -1, "b*": 7, "C*": 7}, "sunlight_absorbed_by_an_opaque_piece_percent": 18, "daylight_through_a_10_nm_film_percent": 41, "width_of_hyperbolic_range_eV": 0.0, "absorption_of_a_small_sphere_in_water_um2_per_um3": {"400 to 700 nm": 27, "700 to 1350 nm": 2.2}, "mean_interband_ε2_from_800_to_2500_nm": 35}, "ground_state": {"method": "r²SCAN", "program": "dft", "energy_above_hull_meV_per_atom": 70, "magnetic_order": "none"}, "notes_on_the_results": {"notes": ["The free electrons' plasma energy is 5.90 eV (6.2 across c and 5.1 along c). The plasmon is given for light polarised across c, where the crystal conducts best. With the transitions between bands, the lowest plasmon lies at 9.82 eV, where that polarisation's ε₁ rises through zero and ε₂, with the free electrons' part, is 1.1.", "For light polarised across c, the ε₂ of the transitions between bands is already over 1 at 0.3 eV, the lowest energy that is looked at, so no onset is given. A clear window, in which it stays under 1 just above the plasmon, is looked for only where the plasmon lies under 5 eV.", "At 633 nm, depending on the polarisation, it reflects 82% across c and 89% along c, a contrast of 7 points.", "The absorption of a small sphere of it in water has no strong, clear peak between 0.5 and 5 eV, but rises to 104 μm² per μm³ by 5 eV. The sphere's plasmon needs ε₁ near −3.5 and a small ε₂."]}, "run_times": {"this_property": ["r²SCAN single point with independent-particle optics (10 atoms, 288 k-points, 142 bands, k·p interpolation between the k-points): 1.8 min on 4 vCPUs (AMD EPYC)."]}}